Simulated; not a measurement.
{"formula": "Ca6As2N", "space_group": "P2_1/c", "property": "electric field gradients and quadrupole couplings", "method": {"name": "r²SCAN+rVV10", "program": "dft", "known_error": "In our tests on 74 crystals, none a known magnet or with a U, 83 quadrupole couplings lay typically 10% from the measured ones, but small ones can be far off, and in four salts with nearly degenerate d orbitals Fe's Mössbauer splittings were mostly 1.6 to 3 times too large."}, "notes": ["The gradients are for atoms at rest. Vzz is the tensor's principal value of largest size. A coupling is the size of eQVzz/h, for the isotope's tabulated quadrupole moment Q (Stone, IAEA, INDC(NDS)-0833, 2021). A site's number counts its element's sites in the structure's order.", "The gradients are those of the magnetic state, whose order, uneven filling of the orbitals or slight distortion can give a site a gradient or an asymmetry that the structure's symmetry forbids. Where it makes a site's atoms differ, the largest is given. An NQR line leaves out the hyperfine field of that order, which would split it.", "The remaining notes are on the crystal's structure and ground state.", "r²SCAN+rVV10 can give a metal moments that are too large, or that the real one lacks, and can choose the wrong order."], "caution": "Some of these results are doubtful; see the notes after them.", "structure": {"cell": {"a": 6.586, "b": 7.704, "c": 11.216, "beta": 124.49}, "sites": [["Ca", "4e", 0.1318, 0.0335, 0.2448], ["Ca", "4e", 0.2084, 0.7137, 0.054], ["Ca", "4e", 0.3623, 0.1569, 0.0559], ["As", "4e", 0.2919, 0.1069, 0.7438], ["N", "2a", 0, 0, 0]], "relaxed_in": "r²SCAN+rVV10", "starting_structure": "a calculated one from the Alexandria database"}, "values": {"sites": {"Ca1": {"Vzz_1e21_V_per_m2": 3.16, "asymmetry": 0.95, "isotope": "43Ca", "quadrupole_coupling_size_MHz": 3.12, "highest_NQR_line_MHz": 0.602}, "Ca2": {"Vzz_1e21_V_per_m2": -3.23, "asymmetry": 0.85, "isotope": "43Ca", "quadrupole_coupling_size_MHz": 3.19, "highest_NQR_line_MHz": 0.63}, "Ca3": {"Vzz_1e21_V_per_m2": -3.56, "asymmetry": 0.27, "isotope": "43Ca", "quadrupole_coupling_size_MHz": 3.51, "highest_NQR_line_MHz": 0.747}, "As": {"Vzz_1e21_V_per_m2": -5.95, "asymmetry": 0.71, "Vzz_axis": "at 20° to its shortest bond (to Ca)", "isotope": "75As", "quadrupole_coupling_size_MHz": 44.8, "highest_NQR_line_MHz": 24.2}, "N": {"Vzz_1e21_V_per_m2": -1.48, "asymmetry": 0.63, "isotope": "14N", "quadrupole_coupling_size_MHz": 0.73, "highest_NQR_line_MHz": 0.663}}}, "ground_state": {"method": "r²SCAN+rVV10", "program": "dft", "energy_above_hull_meV_per_atom": 73, "magnetic_order": "ferromagnetic", "kind_of_order_is_decided_in_this_method": false}, "notes_on_the_results": {"notes": ["By Löwdin's projections, As's p orbital along the axis of Vzz holds 1.44 electrons, and the two across it 1.41 each on average. These counts move charge from anions to cations, so they compare only between sites with like neighbours, and to about 0.03 electron. In our tests an imbalance of under 0.2 electron followed the gradient poorly.", "At Ca1, Ca2, Ca3 and N, a coarser mesh of k-points may change the gradient by up to a quarter, or by 0.04 × 10²¹ V/m² where it is small.", "Where the asymmetry is near 1, Vzz's sign and axis say little.", "The remaining notes are on the crystal's structure and ground state.", "The magnetic order is undecided, since a rougher run with opposed spins, which are slight within the atomic spheres, ended near or below parallel spins and wasn't followed up.", "The ground state's bands, in r²SCAN+rVV10, touch or overlap only slightly, and that functional can close a real gap."]}, "run_times": {"this_property": ["r²SCAN+rVV10 single point with electric field gradients, 2 runs (18 atoms, spin-polarised): 2.2 min (200 k-points) and 3.5 min (420 k-points) on 16 vCPUs (Intel Xeon).", "r²SCAN+rVV10 single point (18 atoms, 200 k-points, spin-polarised): 2.1 min on 16 vCPUs (Intel Xeon).", "Together these used 2.1 vCPU-hours."]}}